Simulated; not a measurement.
{"formula": "GaAl3N4", "space_group": "Pm", "property": "point defect", "of": {"defect": "N on Al's site", "site": ["Al", "1b", 0.9992, 0.5, 0.4989]}, "method": {"name": "HSE06 supercell at one k-point, with the atoms held where r²SCAN left them after a search in PBEsol, and corrected for its size", "program": "VASP 6.6.1, with our DFT code for the band gap and the permittivities, and pydefect 0.10.1 for the correction", "known_error": "This sort of defect wasn't checked systematically, but donors' levels deeper than 0.1 eV were 0.3 eV from measured ones on average, and anion vacancies' 0.5 eV."}, "notes": ["Only the nearest neighbours are listed, so longer bonds may be left out.", "The remaining notes are on the crystal's structure and ground state.", "The gap in r²SCAN is typically 20 to 30% too narrow, by our tests."], "caution": "Some of these results are doubtful; see the notes after them.", "structure": {"cell": {"a": 5.038, "b": 3.125, "c": 5.411, "beta": 90.04}, "sites": [["Ga", "1a", 0, 0, 0], ["Al", "1a", 0.4985, 0, 0.3346], ["Al", "1b", 0.4988, 0.5, 0.8313], ["Al", "1b", 0.9992, 0.5, 0.4989], ["N", "1a", 0.3888, 0, 0.9999], ["N", "1a", 0.8761, 0, 0.3403], ["N", "1b", 0.3768, 0.5, 0.4991], ["N", "1b", 0.8741, 0.5, 0.8255]], "relaxed_in": "r²SCAN", "starting_structure": "a calculated one from the Materials Project"}, "values": {"host_band_gap_eV": 4.93, "stable_charges": null, "transition_levels": [{"charges": "+2/+1", "above_valence_band_eV": 1.23, "below_conduction_band_eV": 3.7}, {"charges": "+1/0", "above_valence_band_eV": 2.11, "below_conduction_band_eV": 2.82}, {"charges": "0/-1", "above_valence_band_eV": 2.83, "below_conduction_band_eV": 2.1}, {"charges": "-1/-3", "above_valence_band_eV": null, "below_conduction_band_eV": null}]}, "ground_state": {"method": "r²SCAN", "program": "our DFT code", "energy_above_hull_meV_per_atom": 4, "magnetic_order": "none"}, "notes_on_the_results": {"notes": ["Charges from +2 to −4 were calculated, in a supercell of 64 atoms whose images lie 9.7 Å apart. There, at one mean-value k-point, away from Γ, VASP relaxed 27 defect structures with PBEsol, and then, with r²SCAN, the best at each charge that the defect held. A relaxation stops, often at its first step in the second functional, once it is predicted to gain under 4 meV more in the first or 8 meV in the second, and that gain is counted. One that runs out of steps may have up to 50 meV left. The size correction (after Kumagai and Oba) uses a static permittivity of 8.1 to 9.4 by axis. Of three sites it is on the one that is lowest at a charge of +2, by 0.25 and 0.49 eV in PBEsol. Its other charges were started only there, and on another site its levels may differ.", "VASP then ran HSE06 on seven of the defect's structures and on the perfect cell, with the atoms held. Those are the states that were stable in r²SCAN or might become so, and the hybrid hasn't tested any other charge. The valence-band top is the perfect cell's highest level, moved by r²SCAN's step from its k-point to the true top, and the gap of 4.9 eV is HSE06's by our DFT code.", "The study in r²SCAN has these doubts. The closed shell at a charge of −2 came out unstable beside a stable open one, from whose structure it wasn't started. So a lower form or spin of it may have been missed, and its energy and levels aren't settled. A separate search, for the crystal's doping limits, found this defect lower, with a formation energy at the valence-band top of 19.14 eV at a charge of −3, though perhaps on another site. So a stable charge or a level may be missing or wrong here. The hybrid ran only on its structures, so a level beside a charge of −2 isn't settled here either.", "As the Fermi level rises through the gap, the defect's charge seems to go from +2 to +1, then 0, then −1, then −3. (+2/+1) lies 1.23 eV above the valence-band top and 3.70 eV below the conduction-band bottom. (+1/0) lies 2.11 eV above the valence-band top and 2.82 eV below the conduction-band bottom. (0/−1) lies 2.83 eV above the valence-band top and 2.10 eV below the conduction-band bottom. (−1/−3) isn't settled, and came out 3.80 eV above the valence-band top and 1.13 eV below the conduction-band bottom. It takes more than one electron at once (negative U), and there the charge −2 lies 0.14 eV higher.", "Counting from the valence-band top, the study from r²SCAN's energies, in the same gap, has (+2/+1) at 1.14 eV; (+1/0) at 2.23 eV; (0/−1) at 2.77 eV; (−1/−3) at 3.80 eV. Not all of that study's levels are settled.", "At a charge of +2, it has 4 N at 1.52 to 1.60 Å, where Al had 4 N at 1.88 to 1.90 Å. At a charge of +1, with one unpaired electron and 78% of the atoms' spin on two N, it has 3 N at 1.47 to 1.50 Å, where Al had 4 N at 1.88 to 1.90 Å (of which 1 N is now 2.45 Å away), and lies 0.3 Å off the site. At a charge of 0, it has 3 N at 1.52 to 1.57 Å, where Al had 4 N at 1.88 to 1.90 Å (of which 1 N is now 2.76 Å away). At a charge of −1, with one unpaired electron and 70% of the atoms' spin on one N, it has 2 N at 1.46 Å, where Al had 4 N at 1.88 to 1.90 Å (of which 2 N are now 2.68 to 2.94 Å away), and lies 0.9 Å off the site. At a charge of −3, with one unpaired electron and 66% of the atoms' spin on one N, it has 1 N at 1.42 Å, where Al had 4 N at 1.88 to 1.90 Å (of which 3 N are now 2.62 to 3.29 Å away), and lies 1.4 Å off the site.", "At a charge of −3, HSE06 leaves a force of 0.9 eV/Å, net of any in the perfect cell, on an atom, so that state might gain up to some tenths of an eV by relaxing.", "HSE06 often makes so wide a gap too narrow, by a few tenths of an eV or, in the widest, by over 2 eV, so levels may lie further from one edge or both than is given, and one just inside the true gap may be missed.", "Another form of this crystal is 3 meV per atom lower, so this one may be unstable to a distortion that this supercell can't hold."]}, "run_times": {"this_property": ["Our DFT code, r²SCAN single point (8 atoms, 108 k-points): 5 s on 4 vCPUs (AMD EPYC 9R45).", "Our DFT code, HSE06 single point with band energies (8 atoms, 72 k-points, bands at 2 k-points): 32 s on 16 vCPUs (Intel Xeon).", "Our DFT code, r²SCAN single point with band energies (8 atoms, 216 k-points, bands at 4 k-points): 9 s on 4 vCPUs (Intel Xeon Platinum 8375C).", "Our DFT code, r²SCAN DFPT Γ-point phonons, permittivity and Born charges with their ground state (8 atoms, 108 k-points, further k-points of its own for the field's response): 11 s on 16 vCPUs (Intel Xeon).", "pydefect, finite-size charge corrections, 34 runs: 2 to 3 s each on 4 vCPUs, summing to 69 s.", "Its runs, timed or not, include those on the perfect crystal, and the semilocal search for the defect's structures."]}}